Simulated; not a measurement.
{"formula": "K2(HCO3)F·H2O", "space_group": "P2_1/m", "property": "orbital make-up of the electronic states", "method": {"name": "r²SCAN, with Löwdin's projections of the states", "program": "our DFT code", "known_error": "In our tests on 61 crystals, our DFT code and VASP agreed within 0.05 eV on a centre and 1 point on a share nine times in ten, but another choice of orbitals often changes a share by 10 to 60% of itself, and typically moves a centre by 0.1 eV, or by 0.3 for an early metal's d and 0.7 for a metal's p."}, "notes": ["Our DFT code projects the states on free atoms' orbitals, made orthogonal by Löwdin's method, and our own script averages over energy, so counts and shares are approximate.", "A shell's centre is the mean energy of the middle 80% of its filled states, over all its element's atoms, and its marks are the means around their 10% and 90% points. Its count includes its share of the bonds, so a formally empty shell has one too.", "What a shell has below the lowest energy that is counted, as in the 2s bands of N, O and F, is left out, so its count can be short.", "Energies are from the valence-band top, and states are counted down to −12 eV, or −17 for K 3p. A shell may have gaps between its marks, so its centre is a mean and needn't be a level. Weight in a distant band can pull a mark far out, and the centre too.", "The shares of the highest filled and the lowest empty state are means over any states that are degenerate with them. Those within 0.3 eV can differ, since a flatter band nearby can outweigh that state.", "The remaining notes are on the crystal's structure and ground state.", "The gap in r²SCAN is typically 20 to 30% too narrow, by our tests."], "caution": "Some of these results are doubtful; see the notes after them.", "values": {"filled_shells": {"K 3p": {"electrons_per_atom": 6.0, "centre_eV": -11.09, "lower_mark_eV": -11.2, "upper_mark_eV": -10.9}, "H 1s": {"electrons_per_atom": 0.4, "centre_eV": -6.69, "lower_mark_eV": -8.9, "upper_mark_eV": -3.6}, "C 2p": {"electrons_per_atom": 1.5, "centre_eV": -5.47, "lower_mark_eV": -8.1, "upper_mark_eV": -4.7}, "O 2p": {"electrons_per_atom": 4.9, "centre_eV": -2.88, "lower_mark_eV": -7.2, "upper_mark_eV": -0.4}, "F 2p": {"electrons_per_atom": 5.8, "centre_eV": -2.08, "lower_mark_eV": -3.3, "upper_mark_eV": -1.7}}, "shares_within_0.3_eV_of_the_valence_band_top_percent": {"O 2p": 97, "F 2p": 1, "the rest": 2}, "shares_within_0.3_eV_of_the_conduction_band_bottom_percent": {"H 1s": 5, "O 2p": 1, "C 2p": 1, "the rest": 93}, "shares_of_the_highest_filled_state_percent": {"O 2p": 97, "F 2p": 1, "the rest": 2}, "shares_of_the_lowest_empty_state_percent": {"H 1s": 5, "the rest": 95}}, "structure": {"cell": {"a": 5.431, "b": 7.152, "c": 7.443, "beta": 105.36}, "sites": [["K", "4f", 0.2048, 0.0033, 0.2657], ["H", "2e", 0.2881, 0.25, 0.8562], ["H", "2e", 0.291, 0.25, 0.6465], ["H", "2e", 0.6881, 0.25, 0.3901], ["C", "2e", 0.6902, 0.25, 0.1292], ["O", "2e", 0.1764, 0.25, 0.7279], ["O", "2e", 0.4503, 0.25, 0.0876], ["O", "2e", 0.8166, 0.25, 0.3141], ["O", "2e", 0.8313, 0.25, 0.0203], ["F", "2e", 0.5022, 0.25, 0.5103]], "relaxed_in": "r²SCAN", "starting_structure": "a measured one from the Crystallography Open Database"}, "ground_state": {"method": "r²SCAN", "program": "our DFT code", "energy_above_hull_meV_per_atom": 0, "magnetic_order": "none"}, "notes_on_the_results": {"notes": ["The highest energy at which K 3p holds most of the states is −10.83 eV, and the next band begins 1.90 eV above that.", "The rest of the states lies in shells that aren't named, such as most elements' outer s, or in no orbital, as between the atoms. At the conduction-band bottom it is so large that the named shells are a poor description. Most metals' empty p shells aren't projected on, so their neighbours' counts and shares take in part of that weight."]}, "run_times": {"this_property": ["Our DFT code, r²SCAN single point with density of states (22 atoms, 80 k-points, 704-point k-mesh for the density of states): 27 s on 16 vCPUs (AMD EPYC)."]}}